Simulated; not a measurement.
{"pair": "Mn–Ta", "atomic_numbers": [25, 73], "series": ["Short-range repulsion between Mn and another atom", "Short-range repulsion between Ta and another atom"], "about": "The energy of two neutral atoms as they're pushed together, over that of the separate atoms in the same method. It sets how an ion scatters and slows in plasma etching, sputtering and implantation. Each value is that of the lowest electronic state found with the nuclei at rest. A real collision can be too fast to stay in that state, and can eject electrons, and in a solid the neighbours change the last few eV.", "method": "All-electron calculations in PySCF, spin-unrestricted, with scalar relativity (spin-free X2C), Gaussian nuclei, density fitting and no spin–orbit coupling. The basis is Dyall's uncontracted all-electron triple-zeta one, to which we added even-tempered diffuse functions, and d and f functions in its gaps. It has no counterpoise correction. Of the functionals, r²SCAN is the main one, and only ωB97M-V has a term for dispersion.", "search": "At each distance r²SCAN searched the spins and the numbers of filled σ, π, δ and φ orbitals, in the like double-zeta basis, with real orbitals and the symmetry C2v. It moved one electron at a time, tried the neighbouring distances' configurations and orbitals, and tried opposite spins on the two atoms. The other methods ranked up to twelve of its configurations within 2 eV of its lowest, in that basis. Its own lowest few and each of theirs were then run in the triple-zeta basis, where each method gives its lowest. They all start from r²SCAN's orbitals, so they can miss a state that it puts higher or lacks, as where Hartree–Fock would part the two spins further, or slide into another of the same symmetry. No solution's stability was tested, so one may be a saddle point, and too high. For each free atom, up to eight within 2 eV were run in every method. A d-block atom was also run from every high-spin filling of its s and d orbitals, and of their hybrids. Under about 100 eV, Hartree–Fock then made a like search of its own for the pair, and gives the lower of its two results. MP2 and CCSD(T) weren't run on that search's states.", "correlated_methods": "CCSD(T) is unrestricted MP2 in the triple-zeta basis, plus the difference between CCSD(T) and MP2 in the double-zeta one, without its highest empty orbitals. For the pair it's the lowest over the configurations that are lowest in r²SCAN, ωB97M-V or MP2. A run with an amplitude over 0.6 has broken down, and isn't counted, for the pair or for an atom. CCSD(T) also needs the same Hartree–Fock determinant in both bases. So under 100 eV it isn't given where a jump in the difference between their MP2 correlation energies suggests otherwise, as at about 0.2% of points. MP2 and CCSD(T) correlate the outer 42 of the 98 electrons, and are given only at distances where a gap still lies between those and the rest. In MP2 tests of four heavy pairs that freeze shallow shells, that raised the repulsion by up to 4% at 20 to 110 eV, and by up to 16% at a few eV.", "formulas": "ZBL, Kr–C and Molière aren't calculations of this pair. They're the general screened Coulomb formulas that simulators of sputtering and implantation use, with the last two on Firsov's screening length, as in SDTrimSP's manual (Mutzke et al., report IPP 2019-02).", "numerical_checks": "A sample of 89 pairs was searched again, about twice as widely. Atoms with open d shells are the hardest to search, and there is one such atom in 39 of those pairs, and two in 14. Of the sample's 1845 distances, the second search was over 0.05 eV lower at 5 (at worst by 0.08 eV, for Mg–La at 2.2 Å, or 4% of its energy of 2.11 eV), and the first at 4 (at worst by 0.12 eV, for Br–Zr at 2 Å, or 7.1% of its energy of -1.67 eV). At 24 test geometries of 12 pairs, a much finer grid, exact integrals on the same density, and dropping fewer nearly dependent functions each moved r²SCAN's repulsion by at most 0.004 eV, and at most 0.7%.", "lab_check": "This sort of pair hasn't been checked against measurements, which we have only for pairs of noble gases. Pairs of noble gases missed our check against 26 curves of 14 pairs, which were fitted to the scattering of fast beams between 1954 and 1974, and mostly come from one review (Leonas, Sov. Phys. Usp. 15, 266 (1973)). At the middles of those curves, from 0.4 to 78 eV, r²SCAN's closest approach is off by a mean 5.4% (the mark was 5%, the signed mean is +3.7% and the worst 13%), CCSD(T)'s by 5.4% and the ZBL formula's by 9.7%. In its changes between pairs, of a mean 0.61 Å, r²SCAN is off by 21% (the mark was a third), with the right sign in 219 of the 222 over 0.1 Å.", "doubts": ["All the methods lack spin–orbit coupling, which is strong in Ta. In rough tests of six pairs with W, Pt, Pb or Bi (smeared r²SCAN without spin, in the double-zeta basis), it raised the repulsion by 8 to 48% at 2 to 5 eV, and moved it by up to 5% near 35 eV, and by at most 0.6% over 200 eV. So the last few eV are probably too low, and the free atom's spin needn't be the real one's.", "Some of these results are doubtful; see the notes after them."], "free_atoms_in_r²SCAN": {"Mn": {"spin": 5, "highest_filled_level_eV": -4.55}, "Ta": {"spin": 3, "highest_filled_level_eV": -4.72}}, "energies_eV": [{"distance_Å": 0.3, "r²SCAN": 10045.4, "LDA": 10026.1, "PBE0": 10040.4, "ωB97M-V": 10045.2, "Hartree–Fock": 10046.9, "ZBL": 10983.2, "Kr–C": 10202.2, "Molière": 10904.5}, {"distance_Å": 0.35, "r²SCAN": 6672.6, "LDA": 6656.8, "PBE0": 6669.2, "ωB97M-V": 6673.6, "Hartree–Fock": 6675.9, "ZBL": 7346.1, "Kr–C": 6796.3, "Molière": 7608.2}, {"distance_Å": 0.4, "r²SCAN": 4518.3, "LDA": 4505.4, "PBE0": 4516.1, "ωB97M-V": 4519.2, "Hartree–Fock": 4521.7, "MP2": 4513.6, "CCSD(T)": 4516.1, "ZBL": 5086.1, "Kr–C": 4676.2, "Molière": 5472.1}, {"distance_Å": 0.45, "r²SCAN": 3135.5, "LDA": 3124.6, "PBE0": 3133.9, "ωB97M-V": 3136.4, "Hartree–Fock": 3139.2, "MP2": 3130.1, "CCSD(T)": 3132.8, "ZBL": 3620.1, "Kr–C": 3302.7, "Molière": 4021.7}, {"distance_Å": 0.5, "r²SCAN": 2235.9, "LDA": 2226.6, "PBE0": 2234.9, "ωB97M-V": 2237.1, "Hartree–Fock": 2240.5, "MP2": 2230.3, "CCSD(T)": 2233.6, "ZBL": 2635.1, "Kr–C": 2383.8, "Molière": 3003.0}, {"distance_Å": 0.6, "r²SCAN": 1202.8, "LDA": 1195.7, "PBE0": 1202.6, "ωB97M-V": 1204.7, "Hartree–Fock": 1209.5, "MP2": 1197.7, "CCSD(T)": 1201.9, "ZBL": 1471.3, "Kr–C": 1307.9, "Molière": 1731.5}, {"distance_Å": 0.7, "r²SCAN": 661.1, "LDA": 655.0, "PBE0": 661.5, "ωB97M-V": 663.1, "Hartree–Fock": 669.7, "MP2": 655.3, "CCSD(T)": 660.6, "ZBL": 865.8, "Kr–C": 756.7, "Molière": 1030.0}, {"distance_Å": 0.8, "r²SCAN": 365.1, "LDA": 360.0, "PBE0": 365.6, "ωB97M-V": 366.8, "Hartree–Fock": 373.7, "MP2": 359.4, "CCSD(T)": 364.6, "ZBL": 529.8, "Kr–C": 455.0, "Molière": 626.0}, {"distance_Å": 0.9, "r²SCAN": 206.1, "LDA": 201.7, "PBE0": 206.7, "ωB97M-V": 207.7, "Hartree–Fock": 215.0, "MP2": 200.8, "CCSD(T)": 206.1, "ZBL": 334.3, "Kr–C": 281.5, "Molière": 386.7}, {"distance_Å": 1.0, "r²SCAN": 118.3, "LDA": 114.2, "PBE0": 119.0, "ωB97M-V": 119.9, "Hartree–Fock": 127.9, "MP2": 112.9, "CCSD(T)": 118.6, "ZBL": 216.4, "Kr–C": 177.8, "Molière": 241.9}, {"distance_Å": 1.1, "r²SCAN": 67.64, "LDA": 63.68, "PBE0": 68.49, "ωB97M-V": 69.38, "Hartree–Fock": 78.01, "MP2": 62.14, "CCSD(T)": 68.3, "ZBL": 143.2, "Kr–C": 114.1, "Molière": 152.8}, {"distance_Å": 1.2, "r²SCAN": 37.58, "LDA": 33.68, "PBE0": 38.57, "ωB97M-V": 39.45, "Hartree–Fock": 48.81, "MP2": 31.26, "CCSD(T)": 38.22, "ZBL": 96.64, "Kr–C": 74.15, "Molière": 97.35}, {"distance_Å": 1.3, "r²SCAN": 19.69, "LDA": 15.83, "PBE0": 20.84, "ωB97M-V": 21.73, "Hartree–Fock": 31.49, "MP2": 12.17, "CCSD(T)": 20.45, "ZBL": 66.41, "Kr–C": 48.63, "Molière": 62.46}, {"distance_Å": 1.4, "r²SCAN": 9.269, "LDA": 5.457, "PBE0": 10.58, "ωB97M-V": 11.5, "Hartree–Fock": 20.94, "MP2": 0.165, "CCSD(T)": 10.07, "ZBL": 46.38, "Kr–C": 32.14, "Molière": 40.31}, {"distance_Å": 1.5, "r²SCAN": 3.453, "LDA": -0.313, "PBE0": 4.925, "ωB97M-V": 5.887, "Hartree–Fock": 14.42, "MP2": -7.328, "CCSD(T)": 4.089, "ZBL": 32.89, "Kr–C": 21.37, "Molière": 26.15}, {"distance_Å": 1.6, "r²SCAN": 0.428, "LDA": -3.298, "PBE0": 2.04, "ωB97M-V": 3.057, "Hartree–Fock": 10.24, "MP2": -9.936, "CCSD(T)": 1.319, "ZBL": 23.64, "Kr–C": 14.28, "Molière": 17.04}, {"distance_Å": 1.8, "r²SCAN": -1.658, "LDA": -5.0, "PBE0": -0.368, "ωB97M-V": 0.81, "Hartree–Fock": 5.459, "MP2": -1.766, "CCSD(T)": -0.346, "ZBL": 12.65, "Kr–C": 6.459, "Molière": 7.314}, {"distance_Å": 2.0, "r²SCAN": -2.066, "LDA": -4.509, "PBE0": -1.047, "ωB97M-V": 0.13, "Hartree–Fock": 2.882, "MP2": 0.744, "CCSD(T)": -0.486, "ZBL": 7.043, "Kr–C": 2.96, "Molière": 3.18}], "closest_approach": {"about": "The turning point of a head-on collision with that energy in the centre-of-mass frame, by interpolating each method's energies.", "values": [{"energy_eV": 1, "distance_Å": {"r²SCAN": 1.573, "LDA": 1.471, "PBE0": 1.659, "ωB97M-V": 1.771, "MP2": 1.391, "CCSD(T)": 1.62, "ZBL": 2.739, "Kr–C": 2.283, "Molière": 2.282}, "formulas'_errors_in_%_of_r²SCAN's_distance": {"ZBL": 74.1, "Kr–C": 45.1, "Molière": 45.0}, "of_the_methods_but_Hartree–Fock": {"spread_in_%_of_r²SCAN's_distance": 24.1, "against_ZBL": "all stop the atoms closer together"}}, {"energy_eV": 3, "distance_Å": {"r²SCAN": 1.511, "LDA": 1.435, "PBE0": 1.559, "ωB97M-V": 1.603, "Hartree–Fock": 1.988, "MP2": 1.372, "CCSD(T)": 1.53, "ZBL": 2.311, "Kr–C": 1.997, "Molière": 2.014}, "formulas'_errors_in_%_of_r²SCAN's_distance": {"ZBL": 52.9, "Kr–C": 32.1, "Molière": 33.3}, "of_the_methods_but_Hartree–Fock": {"spread_in_%_of_r²SCAN's_distance": 15.3, "against_ZBL": "all stop the atoms closer together"}}, {"energy_eV": 10, "distance_Å": {"r²SCAN": 1.391, "LDA": 1.349, "PBE0": 1.408, "ωB97M-V": 1.421, "Hartree–Fock": 1.607, "MP2": 1.315, "CCSD(T)": 1.401, "ZBL": 1.879, "Kr–C": 1.689, "Molière": 1.726}, "formulas'_errors_in_%_of_r²SCAN's_distance": {"ZBL": 35.1, "Kr–C": 21.5, "Molière": 24.1}, "of_the_methods_but_Hartree–Fock": {"spread_in_%_of_r²SCAN's_distance": 7.6, "against_ZBL": "all stop the atoms closer together"}}, {"energy_eV": 30, "distance_Å": {"r²SCAN": 1.236, "LDA": 1.217, "PBE0": 1.242, "ωB97M-V": 1.247, "Hartree–Fock": 1.312, "MP2": 1.205, "CCSD(T)": 1.24, "ZBL": 1.527, "Kr–C": 1.417, "Molière": 1.468}, "formulas'_errors_in_%_of_r²SCAN's_distance": {"ZBL": 23.6, "Kr–C": 14.6, "Molière": 18.8}, "of_the_methods_but_Hartree–Fock": {"spread_in_%_of_r²SCAN's_distance": 3.3, "against_ZBL": "all stop the atoms closer together"}}, {"energy_eV": 100, "distance_Å": {"r²SCAN": 1.03, "LDA": 1.023, "PBE0": 1.032, "ωB97M-V": 1.033, "Hartree–Fock": 1.049, "MP2": 1.021, "CCSD(T)": 1.031, "ZBL": 1.191, "Kr–C": 1.13, "Molière": 1.194}, "formulas'_errors_in_%_of_r²SCAN's_distance": {"ZBL": 15.6, "Kr–C": 9.7, "Molière": 15.9}, "of_the_methods_but_Hartree–Fock": {"spread_in_%_of_r²SCAN's_distance": 1.2, "against_ZBL": "all stop the atoms closer together"}}, {"energy_eV": 300, "distance_Å": {"r²SCAN": 0.834, "LDA": 0.831, "PBE0": 0.834, "ωB97M-V": 0.835, "Hartree–Fock": 0.839, "MP2": 0.831, "CCSD(T)": 0.834, "ZBL": 0.924, "Kr–C": 0.886, "Molière": 0.954}, "formulas'_errors_in_%_of_r²SCAN's_distance": {"ZBL": 10.8, "Kr–C": 6.3, "Molière": 14.4}, "of_the_methods_but_Hartree–Fock": {"spread_in_%_of_r²SCAN's_distance": 0.5, "against_ZBL": "all stop the atoms closer together"}}, {"energy_eV": 1000, "distance_Å": {"r²SCAN": 0.631, "LDA": 0.629, "PBE0": 0.631, "ωB97M-V": 0.631, "Hartree–Fock": 0.632, "MP2": 0.63, "CCSD(T)": 0.631, "ZBL": 0.672, "Kr–C": 0.648, "Molière": 0.706}, "formulas'_errors_in_%_of_r²SCAN's_distance": {"ZBL": 6.6, "Kr–C": 2.8, "Molière": 11.9}, "of_the_methods_but_Hartree–Fock": {"spread_in_%_of_r²SCAN's_distance": 0.2, "against_ZBL": "all stop the atoms closer together"}}, {"energy_eV": 3000, "distance_Å": {"r²SCAN": 0.4563, "LDA": 0.4558, "PBE0": 0.4563, "ωB97M-V": 0.4564, "Hartree–Fock": 0.4565, "MP2": 0.4561, "CCSD(T)": 0.4562, "ZBL": 0.4792, "Kr–C": 0.4644, "Molière": 0.5}, "formulas'_errors_in_%_of_r²SCAN's_distance": {"ZBL": 5.0, "Kr–C": 1.8, "Molière": 9.6}, "of_the_methods_but_Hartree–Fock": {"spread_in_%_of_r²SCAN's_distance": 0.1, "against_ZBL": "all stop the atoms closer together"}}]}, "momentum_transfer_cross_section": {"about": "The classical scattering integral of 1 − cos θ over the impact area, at that energy in the centre-of-mass frame, by our own quadrature. A calculated curve counts only where it's positive, so the pair's attraction is left out. The nuclear stopping is the energy that the moving atom loses to one at rest, integrated over the impact area, and so is that area times half its loss in a head-on collision. It's for the elements' mean masses, and leaves out electronic stopping.", "values": [{"energy_eV": 100, "area_Å²": {"r²SCAN": 3.77, "LDA": 3.72, "PBE0": 3.77, "ωB97M-V": 3.78, "CCSD(T)": 3.78, "ZBL": 5.17, "Kr–C": 4.61, "Molière": 5.07}, "formulas'_errors_in_%_of_r²SCAN's_area": {"ZBL": 37.1, "Kr–C": 22.2, "Molière": 34.4}, "nuclear_stopping": {"Mn on Ta": {"energy_in_the_laboratory_eV": 130, "eV_Å²": {"r²SCAN": 176.0, "ZBL": 241.0}}, "Ta on Mn": {"energy_in_the_laboratory_eV": 429, "eV_Å²": {"r²SCAN": 579.0, "ZBL": 793.0}}}}, {"energy_eV": 300, "area_Å²": {"r²SCAN": 2.54, "LDA": 2.52, "PBE0": 2.54, "ωB97M-V": 2.54, "CCSD(T)": 2.53, "ZBL": 3.18, "Kr–C": 2.92, "Molière": 3.33}, "formulas'_errors_in_%_of_r²SCAN's_area": {"ZBL": 25.5, "Kr–C": 15.0, "Molière": 31.3}, "nuclear_stopping": {"Mn on Ta": {"energy_in_the_laboratory_eV": 391, "eV_Å²": {"r²SCAN": 354.0, "ZBL": 445.0}}, "Ta on Mn": {"energy_in_the_laboratory_eV": 1288, "eV_Å²": {"r²SCAN": 1170.0, "ZBL": 1470.0}}}}, {"energy_eV": 1000, "area_Å²": {"r²SCAN": 1.5, "LDA": 1.5, "PBE0": 1.5, "ωB97M-V": 1.5, "CCSD(T)": 1.5, "ZBL": 1.74, "Kr–C": 1.62, "Molière": 1.91}, "formulas'_errors_in_%_of_r²SCAN's_area": {"ZBL": 15.9, "Kr–C": 7.6, "Molière": 27.0}, "nuclear_stopping": {"Mn on Ta": {"energy_in_the_laboratory_eV": 1304, "eV_Å²": {"r²SCAN": 700.0, "ZBL": 812.0}}, "Ta on Mn": {"energy_in_the_laboratory_eV": 4294, "eV_Å²": {"r²SCAN": 2310.0, "ZBL": 2670.0}}}}, {"energy_eV": 3000, "area_Å²": {"r²SCAN": 0.831, "LDA": 0.83, "PBE0": 0.831, "ωB97M-V": 0.831, "CCSD(T)": 0.831, "ZBL": 0.923, "Kr–C": 0.864, "Molière": 1.02}, "formulas'_errors_in_%_of_r²SCAN's_area": {"ZBL": 11.1, "Kr–C": 4.0, "Molière": 22.7}, "nuclear_stopping": {"Mn on Ta": {"energy_in_the_laboratory_eV": 3911, "eV_Å²": {"r²SCAN": 1160.0, "ZBL": 1290.0}}, "Ta on Mn": {"energy_in_the_laboratory_eV": 12881, "eV_Å²": {"r²SCAN": 3830.0, "ZBL": 4250.0}}}}]}, "electronic_states": {"about": "In r²SCAN. The screening is the energy as a share of the bare nuclei's repulsion. The spin is the excess of electrons with one spin over those with the other, or 2S. Where S² is well over S(S + 1), the determinant mixes several spin states, and its spin needn't be the true ground state's. Other methods' spins are given where their lowest configuration's differs. A dipole is positive if the second atom's end is. The next configuration's energy is over the lowest's, and is given only where one that was run lies within 1 eV. It has to differ in its numbers of σ, π, δ or φ electrons, or of doubly filled orbitals.", "values": [{"distance_Å": 0.3, "screening": 0.115, "electrons": "36 σ, 42 π, 16 δ, 4 φ", "spin": 2, "S²": 2.01, "highest_filled_level_eV": -5.51, "dipole_D": -0.3, "next_configuration_eV": 0.5, "starts_tried": 19}, {"distance_Å": 0.35, "screening": 0.0889, "electrons": "35 σ, 42 π, 17 δ, 4 φ", "spin": 4, "S²": 6.01, "highest_filled_level_eV": -5.52, "dipole_D": 0.96, "starts_tried": 20}, {"distance_Å": 0.4, "screening": 0.0688, "electrons": "35 σ, 42 π, 17 δ, 4 φ", "spin": 4, "S²": 6.01, "highest_filled_level_eV": -5.1, "dipole_D": 0.16, "spin_in_other_methods": {"LDA": 2, "ωB97M-V": 2, "MP2": 2, "CCSD(T)": 2}, "next_configuration_eV": 0.19, "starts_tried": 27}, {"distance_Å": 0.45, "screening": 0.0537, "electrons": "36 σ, 41 π, 17 δ, 4 φ", "spin": 2, "S²": 2.01, "highest_filled_level_eV": -3.67, "dipole_D": -2.29, "next_configuration_eV": 0.13, "starts_tried": 22}, {"distance_Å": 0.5, "screening": 0.0425, "electrons": "36 σ, 42 π, 16 δ, 4 φ", "spin": 2, "S²": 2.02, "highest_filled_level_eV": -3.52, "dipole_D": -1.21, "next_configuration_eV": 0.02, "starts_tried": 22}, {"distance_Å": 0.6, "screening": 0.0275, "electrons": "36 σ, 42 π, 16 δ, 4 φ", "spin": 2, "S²": 2.01, "highest_filled_level_eV": -3.16, "dipole_D": 0.35, "next_configuration_eV": 0.17, "starts_tried": 18}, {"distance_Å": 0.7, "screening": 0.0176, "electrons": "37 σ, 41 π, 16 δ, 4 φ", "spin": 2, "S²": 2.0, "highest_filled_level_eV": -2.8, "dipole_D": 2.17, "spin_in_other_methods": {"LDA": 0, "PBE0": 0, "ωB97M-V": 0, "Hartree–Fock": 0, "MP2": 0, "CCSD(T)": 0}, "next_configuration_eV": 0.06, "starts_tried": 17}, {"distance_Å": 0.8, "screening": 0.0111, "electrons": "38 σ, 40 π, 16 δ, 4 φ", "spin": 0, "S²": 0.0, "highest_filled_level_eV": -3.55, "dipole_D": -0.4, "next_configuration_eV": 0.71, "starts_tried": 9}, {"distance_Å": 0.9, "screening": 0.00706, "electrons": "38 σ, 40 π, 16 δ, 4 φ", "spin": 0, "S²": 0.0, "highest_filled_level_eV": -3.69, "dipole_D": -0.46, "next_configuration_eV": 0.92, "starts_tried": 8}, {"distance_Å": 1.0, "screening": 0.0045, "electrons": "38 σ, 40 π, 16 δ, 4 φ", "spin": 0, "S²": 0.0, "highest_filled_level_eV": -3.72, "dipole_D": -0.45, "next_configuration_eV": 0.91, "starts_tried": 8}, {"distance_Å": 1.1, "screening": 0.00283, "electrons": "38 σ, 40 π, 16 δ, 4 φ", "spin": 0, "S²": 0.17, "highest_filled_level_eV": -3.77, "dipole_D": -0.4, "next_configuration_eV": 0.83, "starts_tried": 8}, {"distance_Å": 1.2, "screening": 0.00172, "electrons": "38 σ, 40 π, 16 δ, 4 φ", "spin": 0, "S²": 0.22, "highest_filled_level_eV": -3.82, "dipole_D": -0.45, "next_configuration_eV": 0.79, "starts_tried": 29}, {"distance_Å": 1.3, "screening": 0.000974, "electrons": "38 σ, 40 π, 16 δ, 4 φ", "spin": 0, "S²": 0.2, "highest_filled_level_eV": -3.92, "dipole_D": -0.55, "next_configuration_eV": 0.83, "starts_tried": 29}, {"distance_Å": 1.4, "screening": 0.000494, "electrons": "38 σ, 40 π, 16 δ, 4 φ", "spin": 0, "S²": 0.13, "highest_filled_level_eV": -4.04, "dipole_D": -0.74, "next_configuration_eV": 0.94, "starts_tried": 32}, {"distance_Å": 1.5, "screening": 0.000197, "electrons": "38 σ, 40 π, 16 δ, 4 φ", "spin": 0, "S²": 0.01, "highest_filled_level_eV": -4.21, "dipole_D": -0.95, "starts_tried": 30}, {"distance_Å": 1.6, "screening": 2.61e-05, "electrons": "38 σ, 40 π, 16 δ, 4 φ", "spin": 0, "S²": 0.0, "highest_filled_level_eV": -4.43, "dipole_D": -0.9, "starts_tried": 27}, {"distance_Å": 1.8, "screening": -0.000114, "electrons": "38 σ, 40 π, 16 δ, 4 φ", "spin": 0, "S²": 1.51, "highest_filled_level_eV": -3.59, "dipole_D": -0.14, "spin_in_other_methods": {"MP2": 2}, "next_configuration_eV": 0.77, "starts_tried": 34}, {"distance_Å": 2.0, "screening": -0.000157, "electrons": "38 σ, 40 π, 16 δ, 4 φ", "spin": 0, "S²": 2.85, "highest_filled_level_eV": -3.25, "dipole_D": 0.23, "spin_in_other_methods": {"ωB97M-V": 2, "MP2": 2}, "next_configuration_eV": 0.27, "starts_tried": 39}]}, "convergence_with_the_basis": [{"distance_Å": 0.45, "r²SCAN_eV": {"double_zeta": 3172.9, "triple_zeta": 3135.5, "quadruple_zeta": 3131.7}, "triple_over_quadruple_in_%": 0.1}, {"distance_Å": 0.8, "r²SCAN_eV": {"double_zeta": 373.0, "triple_zeta": 365.1, "quadruple_zeta": 364.0}, "triple_over_quadruple_in_%": 0.3}, {"distance_Å": 1.2, "r²SCAN_eV": {"double_zeta": 38.45, "triple_zeta": 37.58, "quadruple_zeta": 37.33}, "triple_over_quadruple_in_%": 0.7}, {"distance_Å": 1.5, "r²SCAN_eV": {"double_zeta": 3.601, "triple_zeta": 3.453, "quadruple_zeta": 3.348}, "triple_over_quadruple_in_%": 3.1}], "against_VASP": {"about": "How close VASP's PAW files can come. These are other runs than those above: r²SCAN without spin and with Fermi smearing of 0.3 eV, for the pair and its atoms, so that both codes treat spin and occupations alike. The values are free energies. VASP had its PBE-made files, a cubic box of 11 Å and the stated cutoff. Its error is against PySCF with all electrons, and includes those of its frozen cores, its overlapping spheres, its cutoff and its box, and that of PySCF's basis. The box's reached 3.5% in tests with Cs, at 3 eV. VASP's error is given as a percentage only where the all-electron repulsion is over 3 eV. A null is a run that didn't converge or finish, as VASP's may not where its spheres overlap far.", "values": [{"distance_Å": 1.0, "all_electrons_eV": 112.6, "VASP_eV": {"Mn and Ta at 400 eV": 23.68, "Mn_pv and Ta_pv at 400 eV": 153.3, "Mn_sv_GW and Ta_sv_GW at 900 eV": 132.2}, "error_in_%": {"Mn and Ta at 400 eV": -79.0, "Mn_pv and Ta_pv at 400 eV": 36.2, "Mn_sv_GW and Ta_sv_GW at 900 eV": 17.5}}, {"distance_Å": 1.1, "all_electrons_eV": 61.94, "VASP_eV": {"Mn and Ta at 400 eV": 7.448, "Mn_pv and Ta_pv at 400 eV": 89.56, "Mn_sv_GW and Ta_sv_GW at 900 eV": 72.47}, "error_in_%": {"Mn and Ta at 400 eV": -88.0, "Mn_pv and Ta_pv at 400 eV": 44.6, "Mn_sv_GW and Ta_sv_GW at 900 eV": 17.0}}, {"distance_Å": 1.2, "all_electrons_eV": 31.9, "VASP_eV": {"Mn and Ta at 400 eV": -1.853, "Mn_pv and Ta_pv at 400 eV": 48.27, "Mn_sv_GW and Ta_sv_GW at 900 eV": 36.53}, "error_in_%": {"Mn and Ta at 400 eV": -105.8, "Mn_pv and Ta_pv at 400 eV": 51.3, "Mn_sv_GW and Ta_sv_GW at 900 eV": 14.5}}, {"distance_Å": 1.3, "all_electrons_eV": 14.01, "VASP_eV": {"Mn and Ta at 400 eV": -6.898, "Mn_pv and Ta_pv at 400 eV": 22.89, "Mn_sv_GW and Ta_sv_GW at 900 eV": 15.74}, "error_in_%": {"Mn and Ta at 400 eV": -149.2, "Mn_pv and Ta_pv at 400 eV": 63.3, "Mn_sv_GW and Ta_sv_GW at 900 eV": 12.3}}, {"distance_Å": 1.4, "all_electrons_eV": 3.603, "VASP_eV": {"Mn and Ta at 400 eV": -9.219, "Mn_pv and Ta_pv at 400 eV": 8.135, "Mn_sv_GW and Ta_sv_GW at 900 eV": 4.193}, "error_in_%": {"Mn and Ta at 400 eV": -355.9, "Mn_pv and Ta_pv at 400 eV": 125.8, "Mn_sv_GW and Ta_sv_GW at 900 eV": 16.4}}, {"distance_Å": 1.5, "all_electrons_eV": -2.204, "VASP_eV": {"Mn and Ta at 400 eV": -9.903, "Mn_pv and Ta_pv at 400 eV": 0.052, "Mn_sv_GW and Ta_sv_GW at 900 eV": -1.975}}, {"distance_Å": 1.6, "all_electrons_eV": -5.232, "VASP_eV": {"Mn and Ta at 400 eV": -9.743, "Mn_pv and Ta_pv at 400 eV": -4.086, "Mn_sv_GW and Ta_sv_GW at 900 eV": -5.12}}, {"distance_Å": 1.8, "all_electrons_eV": -7.097, "VASP_eV": {"Mn and Ta at 400 eV": -8.524, "Mn_pv and Ta_pv at 400 eV": -6.74, "Mn_sv_GW and Ta_sv_GW at 900 eV": -7.067}}, {"distance_Å": 2.0, "all_electrons_eV": -6.673, "VASP_eV": {"Mn and Ta at 400 eV": -7.076, "Mn_pv and Ta_pv at 400 eV": -6.542, "Mn_sv_GW and Ta_sv_GW at 900 eV": -6.659}}, {"distance_Å": 2.2, "all_electrons_eV": null, "VASP_eV": {"Mn and Ta at 400 eV": -5.696, "Mn_pv and Ta_pv at 400 eV": -5.538, "Mn_sv_GW and Ta_sv_GW at 900 eV": -5.582}}]}, "notes_on_the_results": {"doubts": ["At 1.1, 1.2, 1.3, 1.4, 1.8, 2 Å a coupled-cluster amplitude is over 0.25, so one determinant describes the pair poorly, and MP2 and CCSD(T) are less sure there.", "At 1.2, 1.3, 1.4, 1.5, 1.6 Å MP2 is over 1.5 eV and over 10% from CCSD(T), so its second order isn't enough there."]}, "run_times": ["a free atom's levels in PySCF, in r²SCAN and then Hartree–Fock, to choose its frozen core, 2 runs (1 atoms): 7 to 37 s each on 16 vCPUs (AMD EPYC).", "all-electron runs of a free atom in PySCF: a search of its configurations in r²SCAN, and then LDA, PBE0, ωB97M-V, Hartree–Fock, MP2 and CCSD(T), 2 runs (1 atoms): 37 to 904 s each on 16 vCPUs (AMD EPYC).", "all-electron runs of the pair at each distance in PySCF: a search of its configurations in r²SCAN, and then LDA, PBE0, ωB97M-V, Hartree–Fock, MP2 and CCSD(T) (2 atoms): 19,331 s on 32 vCPUs (Intel Xeon).", "a search of the pair's configurations, in all-electron Hartree–Fock in PySCF (2 atoms): 6,156 s on 16 vCPUs (AMD EPYC).", "all-electron runs of a free atom in PySCF, from each high-spin filling of its s and d orbitals: r²SCAN, LDA, PBE0, ωB97M-V, Hartree–Fock, MP2 and CCSD(T), 2 runs (1 atoms): 79 to 294 s each on 16 vCPUs (AMD EPYC, Intel Xeon).", "all-electron r²SCAN single points without spin in PySCF, of the pair and its atoms (2 atoms): 397 s on 16 vCPUs (Intel Xeon)."]}